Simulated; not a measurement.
{"formula": "MgZn2Br6·6H2O", "space_group": "Immm", "property": "band gap", "method": {"name": "HSE06, without phonons or spin–orbit coupling, but for the values that name the coupling", "program": "dft", "known_error": "In our tests on crystals of molecules or rare-gas atoms, HSE06's gap was 2 to 4.6 eV narrower than our G₀W₀'s and 3.8 narrower than one measured band gap, though 0.3 above one edge of absorption."}, "notes": ["The change that spin–orbit coupling makes to the gap is from HSE06 made self-consistent with it."], "values": {"band_gap_eV": 5.09, "gap_type": "direct", "valence_top_at": "Γ", "conduction_bottom_at": "Γ", "least_direct_gap_eV": 5.09, "band_gap_with_spin_orbit_eV": 4.96, "least_direct_gap_with_spin_orbit_eV": 4.96}, "structure": {"cell": {"a": 7.613, "b": 10.109, "c": 10.613}, "sites": [["Mg", "2a", 0, 0, 0], ["Zn", "4j", 0.5, 0, 0.3488], ["O", "4i", 0, 0, 0.193], ["O", "8n", 0.1878, 0.1465, 0], ["H", "8l", 0, 0.0784, 0.2457], ["H", "16o", 0.2632, 0.1615, 0.0725], ["Br", "4f", 0.2449, 0.5, 0], ["Br", "8l", 0, 0.3098, 0.2845]], "relaxed_in": "r²SCAN+rVV10", "starting_structure": "a calculated one from the Materials Project"}, "ground_state": {"method": "r²SCAN+rVV10", "program": "dft", "energy_above_hull_meV_per_atom": 0, "band_gap_eV": 4.31, "magnetic_order": "none"}, "run_times": {"this_property": ["HSE06 single point with band energies (27 atoms, 16 k-points, bands at 3 k-points): 13 s on 16 vCPUs (AMD EPYC).", "r²SCAN+SOC single point with band energies (27 atoms, 3×3×3 k-mesh, with a search for the band edges over many further k-points): 10 s on 16 vCPUs (AMD EPYC).", "HSE06+SOC single point (27 atoms, 16 k-points): 60 s on 16 vCPUs (AMD EPYC).", "r²SCAN single point (27 atoms, 3×3×3 k-mesh): 9 s on 4 vCPUs (AMD EPYC).", "r²SCAN single point (27 atoms, 96 k-points): 6 s on 16 vCPUs (AMD EPYC).", "r²SCAN single point with band energies (27 atoms, 3×3×3 k-mesh, bands at 45 k-points): 7 s on 16 vCPUs (AMD EPYC).", "r²SCAN single point with band energies (27 atoms, 3×3×3 k-mesh, bands at 5 k-points): 10 s on 4 vCPUs (AMD EPYC).", "Together these used 27 vCPU-minutes."]}}